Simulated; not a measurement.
{"formula": "Au2GeS3", "space_group": "Cmc2_1", "property": "Pockels effect", "method": {"name": "r²SCAN perturbation theory for χ⁽²⁾, the Raman tensors and the Born charges, and r²SCAN+rVV10 finite displacements for the vibrations at Γ, in a clamped cell at 0 K and at low optical frequency", "program": "The DFT code, with our own scripts for combining those by Veithen, Gonze and Ghosez's formula", "known_error": "In our tests on three crystals whose gaps in r²SCAN are under 1.5 eV, CdSe's r was 0.9 times the measured one, GaAs's 1.4 times, and CuCl's had the wrong sign."}, "notes": ["r is in Voigt's notation, with x, y and z along a, b and c. Symmetry gives the entries that aren't listed, and all change sign in the inverted crystal.", "Each largest value is over all polarisations of the light and directions of the field. The field's sense, which isn't given, is the one that makes r positive, and its parts' signs follow that.", "A field E changes the refractive index n by −n³rE/2.", "The values leave out spin–orbit coupling."], "caution": "The crystal's structure or ground state is in some doubt; see the notes after the results.", "structure": {"cell": {"a": 11.521, "b": 7.906, "c": 6.072}, "sites": [["Au", "8b", 0.138, 0.0065, 0], ["Ge", "4a", 0, 0.3608, 0.334], ["S", "4a", 0, 0.376, 0.707], ["S", "8b", 0.1629, 0.2192, 0.2584]], "relaxed_in": "r²SCAN+rVV10", "starting_structure": "a calculated one from the Alexandria database"}, "values": {"largest_r_pm_per_V": 2.19, "largest_n3r_pm_per_V": 43.6, "largest_n3r_over_the_permittivity_along_the_field_pm_per_V": 4.88, "of_the_largest_r": {"light_polarised": "at θ = 56° from z and φ = 90° from x", "field": "at θ = 49° from z and φ = 90° from x", "electrons_part_pm_per_V": 2.17, "ions_part_pm_per_V": 0.02, "clamped_permittivity_along_the_field": 8.92, "vibrations_that_give_most": [{"frequency_cm-1": 300, "part_pm_per_V": 0.49, "kinetic_energy": "83% on S and 15% on Ge"}, {"frequency_cm-1": 374, "part_pm_per_V": -0.39, "kinetic_energy": "86% on S and 14% on Ge"}]}, "r_pm_per_V": {"r23": 1.95, "r13": 1.82, "r42": 1.79, "r51": 1.53, "r33": 0.26}, "electrons_parts_pm_per_V": {"r23": 1.91, "r13": 1.82, "r42": 1.84, "r51": 1.34, "r33": 0.09}, "ions_parts_pm_per_V": {"r23": 0.04, "r13": 0.0, "r42": -0.05, "r51": 0.18, "r33": 0.16}, "refractive_indices_for_light_polarised": {"along a": 2.36, "along b": 2.694, "along c": 2.747}}, "ground_state": {"method": "r²SCAN+rVV10", "program": "dft", "energy_above_hull_meV_per_atom": 49, "magnetic_order": "none"}, "notes_on_the_results": {"notes": ["The electrons' response keeps r²SCAN's own gap, which is about 1.3 eV on its k-mesh, though a mesh can miss the band edges. The cell is clamped, as above its acoustic resonances, so the part that a piezoelectric strain adds is left out.", "The product n³r is largest for about the same light and field as r.", "The ratio of n³r to the clamped permittivity along the field is largest for about the same light and field as r.", "The remaining notes are on the crystal's structure and ground state.", "Learned potentials relaxed some other structures of this formula and put them higher, and DFT didn't calculate them, so one may still be lower.", "At its size, the gap in r²SCAN+rVV10 is typically 20 to 40% too narrow, by our tests, and can be under half the real one."]}, "run_times": {"this_property": ["r²SCAN DFPT Raman tensors and χ⁽²⁾ with their ground state (12 atoms, 4×4×4 k-mesh, 6×6×6 k-mesh for the density and further k-points of its own for the field's response): 3.9 min on 16 vCPUs (AMD EPYC).", "r²SCAN+rVV10 finite-difference Γ-point phonons with their ground state (12 atoms, 105 k-points): 84 s on 16 vCPUs (AMD EPYC).", "r²SCAN DFPT permittivity and Born charges with their ground state (12 atoms, 105 k-points, further k-points of its own for the field's response): 47 s on 16 vCPUs (AMD EPYC).", "Together these used 97 vCPU-minutes."]}}